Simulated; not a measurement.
{"formula": "La2MgAg3Ga4", "space_group": "P-4m2", "property": "plasma frequency and Fermi velocity", "method": {"name": "r²SCAN", "program": "The DFT code and BoltzTraP2 26.3.1", "known_error": "In our tests on 28 metals, its plasma frequencies missed the measured ones by 13% in the median and were mostly too high, most of all in the magnets Fe and FeSn, at 1.7 and 2.6 times the measured."}, "notes": ["BoltzTraP2 interpolated the bands from 594 irreducible k-points. The sums over the Fermi surface are at 300 K, without spin–orbit coupling. The plasma frequency is Drude's, unscreened. All electrons are taken to have one mean free path λ, which isn't calculated. Correlations that make electrons heavier are left out."], "values": {"plasma_frequency_eV": 4.68, "rms_fermi_velocity_1e5_m_per_s": 6.09, "resistivity_times_mean_free_path_1e-16_ohm_m2": 14.3, "lowest_plasma_frequency_eV": 3.85, "highest_plasma_frequency_eV": 5.04, "resistivity_times_mean_free_path_along_best_axis_1e-16_ohm_m2": 12.5, "resistivity_times_mean_free_path_along_worst_axis_1e-16_ohm_m2": 20.6}, "structure": {"cell": {"a": 4.41, "c": 11.064}, "sites": [["La", "2g", 0, 0.5, 0.2564], ["Mg", "1a", 0, 0, 0], ["Ag", "1b", 0.5, 0.5, 0], ["Ag", "2g", 0, 0.5, 0.6276], ["Ga", "1c", 0.5, 0.5, 0.5], ["Ga", "1d", 0, 0, 0.5], ["Ga", "2g", 0, 0.5, 0.8575]], "relaxed_in": "r²SCAN", "starting_structure": "a calculated one from the Alexandria database"}, "ground_state": {"method": "r²SCAN", "program": "dft", "energy_above_hull_meV_per_atom": 104, "magnetic_order": "none"}, "notes_on_the_results": {"notes": ["The plasma frequency is 5.04 eV in the ab plane and 3.85 along c, with a root mean square of 4.68. On their own k-mesh, these sums have 0.49 states per eV and atom at the Fermi level.", "The resistivity times λ is 12.5 × 10⁻¹⁶ Ω m² in the ab plane and 20.6 along c, with a harmonic mean of 14.3."]}, "run_times": {"this_property": ["r²SCAN single point with band energies (10 atoms, 200 k-points, bands at 50 k-points): 23 s on 4 vCPUs (AMD EPYC).", "r²SCAN single point with band energies, 6 runs (10 atoms, 200 k-points): from 9 s (bands at 105 k-points) to 43 s (bands at 594 k-points) on 16 vCPUs (AMD EPYC), summing to 2.7 min.", "BoltzTraP2, band interpolation and Boltzmann transport, 4 runs (10 atoms, 6 bands): from 5 s (252 irreducible k-points) to 6 s (594 irreducible k-points) on 4 vCPUs (AMD EPYC), summing to 23 s.", "Together these used 47 vCPU-minutes."]}}